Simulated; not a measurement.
{"formula": "Sc5RuCu4", "space_group": "P4/mmm", "property": "optical response and colour of a metal", "method": {"name": "r²SCAN", "program": "dft", "known_error": "In our tests on 21 metals, its reflectance near 633 nm missed the measured one by 4 percentage points in the median, but by 19 to 28 in copper, TiN and AuAl₂, and in an earlier test by 38 in VN."}, "notes": ["The spectrum is that of independent particles, without local fields or spin–orbit coupling. The free electrons' damping isn't calculated, but taken as 0.1 eV. The transitions between bands are smeared by 0.1 eV, and their lifetimes, which would smooth peaks and dips, are left out.", "A reflectance is a flat surface's at normal incidence, and the colour is that of its mirror reflection in daylight. They and ε are means over polarisations. The film is free-standing and has that mean ε, and the sunlight is AM1.5G. The sphere is far smaller than the wavelength, and a value for a range is a mean over photon energy. The dip is the lowest clear local minimum from 390 to 750 nm, and its place is only rough.", "r²SCAN puts the filled d bands of Cu too high, so any transitions from them begin too low, in a true metal by some tenths of an eV.", "The lowest plasmon is taken as the first energy at which ε₁ rises through zero with an ε₂ under 2, or under 5 if that zero is sharp. The strongest peak of energy loss can lie far higher. Over 8 eV ε₁ often grazes zero, so the plasmon can be many eV wide, and another zero could have counted. Its energy hasn't been tested against measurement."], "structure": {"cell": {"a": 3.229, "c": 16.137}, "sites": [["Sc", "1a", 0, 0, 0], ["Sc", "2g", 0, 0, 0.2009], ["Sc", "2g", 0, 0, 0.4045], ["Ru", "1d", 0.5, 0.5, 0.5], ["Cu", "2h", 0.5, 0.5, 0.0996], ["Cu", "2h", 0.5, 0.5, 0.3015]], "relaxed_in": "r²SCAN", "starting_structure": "a calculated one from the Alexandria database"}, "values": {"unscreened_plasma_energy_of_free_electrons_eV": 5.0, "polarisation_of_plasmon_and_onset": "none, as they are those of the mean ε", "lowest_plasmon_eV": 12.84, "interband_onset_eV": null, "reflectance_percent": {"450 nm": 36, "550 nm": 43, "633 nm": 45, "650 nm": 46}, "permittivity_at_633_nm": {"ε1": -0.98, "ε2": 9.8}, "dip_in_reflectance": {"wavelength_nm": 420, "reflectance_percent": 33}, "interband_ε2": {"0.5 eV": 57, "0.75 eV": 22, "1 eV": 11, "1.25 eV": 12, "1.5 eV": 12, "2 eV": 9.5, "3 eV": 8.2, "5 eV": 8.4}, "plasmonic_quality_−ε1/ε2_at_633_nm": 0.1, "colour_CIELAB": {"L*": 71, "a*": -2, "b*": 8, "C*": 8}, "sunlight_absorbed_by_an_opaque_piece_percent": 42, "daylight_through_a_10_nm_film_percent": 40, "width_of_hyperbolic_range_eV": 0.0, "absorption_of_a_small_sphere_in_water_um2_per_um3": {"400 to 700 nm": 22, "700 to 1350 nm": 8.9}, "mean_interband_ε2_from_800_to_2500_nm": 19}, "ground_state": {"method": "r²SCAN", "program": "dft", "energy_above_hull_meV_per_atom": 2, "magnetic_order": "none"}, "notes_on_the_results": {"notes": ["The mean ε₁ first rises through zero at 2.05 eV, but with an ε₂ of 10 that is too damped to count as a plasmon. The lowest zero that is sharp, or has little loss, is the plasmon at 12.84 eV.", "Up to 8 eV, the mean ε₂ of the transitions between bands has a local peak of 13 at 4.1 eV. It is already over 1 at 0.3 eV, the lowest energy that is looked at, so no onset is given. A clear window, in which it stays under 1 just above the plasmon, is looked for only where the plasmon lies under 5 eV.", "At 633 nm, depending on the polarisation, it reflects 44% across c and 47% along c, a contrast of 3 points.", "The absorption of a small sphere of it in water has no strong, clear peak between 0.5 and 5 eV, but rises to 56 μm² per μm³ by 5 eV. The sphere's plasmon needs ε₁ near −3.5 and a small ε₂.", "From 1.98 eV to 2.17 eV, ε₁ is negative for one polarisation and positive for another, and that is the widest of several such stretches. But to count as hyperbolic it has to be larger in size than ε₂ in both, and no such range is 0.05 eV wide. Within that stretch it comes nearest at 2.10 eV, where ε is 0.74 + 11i across c and −0.61 + 7.9i along c."]}, "run_times": {"this_property": ["r²SCAN single point with independent-particle optics (10 atoms, 392 k-points, 158 bands, k·p interpolation between the k-points): 2.2 min on 4 vCPUs (AMD EPYC)."]}}